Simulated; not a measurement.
{"formula": "FeAsS", "space_group": "P2_1/c", "property": "Seebeck coefficient against doping and temperature", "of": {"carriers": "electrons"}, "method": {"name": "Boltzmann equation at a constant relaxation time, on HSE06's bands with spin–orbit coupling, as our own script fitted them to its levels and r²SCAN's", "program": "The DFT code and BoltzTraP2 26.3.1", "known_error": "In our tests on 16 doped crystals with gaps under 1 eV in r²SCAN, it missed 66 measured coefficients by 20 μV/K in the median, and nine in ten by under 70."}, "notes": ["BoltzTraP2 interpolated the bands from 406 k-points that symmetry leaves distinct, and misses further points near the edges by about 3 meV.", "Each mass is that of one parabolic band with as many electrons and the same conductivity or Seebeck coefficient. Those are of the electrons alone, and count the undoped crystal's own among them.", "The values without an axis are for grains of all orientations side by side. In so low a symmetry the axes are the conductivity's principal ones, which are found anew at each doping and temperature.", "While one sign of carrier conducts, the coefficient depends on how the relaxation time changes with energy, and not on its length. The second set of values has scattering in proportion to the density of states, which in doped crystals missed measurements by more, nearly always falling short, and sometimes had the wrong sign.", "Doping only moves the Fermi level in the static crystal's bands, which is crude at 10²¹ per cm³. Phonon drag and polarons are left out, and whether the crystal can be so doped or so heated isn't calculated."], "caution": "Some of these results are doubtful; see the notes after them.", "structure": {"cell": {"a": 5.697, "b": 5.643, "c": 5.714, "beta": 111.72}, "sites": [["Fe", "4e", 0.2126, 0.0087, 0.2038], ["As", "4e", 0.3527, 0.6304, 0.1288], ["S", "4e", 0.1523, 0.1304, 0.8225]], "relaxed_in": "r²SCAN", "starting_structure": "a measured one from the Crystallography Open Database"}, "values": {"seebeck_coefficient_microvolt_per_K": null}, "ground_state": {"method": "r²SCAN", "program": "dft", "energy_above_hull_meV_per_atom": 5, "magnetic_order": "none"}, "notes_on_the_results": {"notes": ["The fit to HSE06's levels misses by more than our check allows. So the figures are only a guide, and aren't counted as this crystal's values.", "The bands are r²SCAN's, corrected by a fit to HSE06's own levels at 64 k-points. Near the edges the fit misses a point that is left out of it by about 35 meV, on average.", "The bands have a gap of 1.25 eV, against a gap of 0.82 eV in r²SCAN with spin–orbit coupling.", "Within 0.3 eV of their bottom, the conduction bands have minima at Γ (one valley) and at a point near k = (0.17, 0.5, 0.18) (2 valleys, 0.18 eV higher). Here k is in the reciprocal axes of the conventional cell. Near the valence band's top the fit misses one of HSE06's own levels by 57 meV. Valleys with a barrier of under 15 meV between them count as one.", "The undoped crystal's own electrons and holes change the coefficient by 10 μV/K or more up to 10¹⁸ per cm³ at 900 K, and the second set's often at heavier doping and lower temperature too. Those values hang on the gap, and on giving electrons and holes the same relaxation time.", "The undoped values hang on the gap, and the coefficient above all on the assumption that electrons and holes have the same relaxation time. At 300 and 600 K the gap is too wide for the sums to give them.", "The highest power factor is sought among the dopings of 10¹⁷ to 10²¹ per cm³ that give the coefficient the carriers' own sign, and leave the Fermi level within 0.5 eV of the gap. At 300, 600 and 900 K it is still rising at one of those limits.", "The remaining notes are on the crystal's structure and ground state.", "At its size, the gap in r²SCAN is typically 20 to 40% too narrow, by our tests, and can be under half the real one."]}, "run_times": {"this_property": ["r²SCAN+SOC single point with band energies, 10 runs (12 atoms, 5×5×5 k-mesh): from 19 s (bands at 16 k-points) to 34 s (bands at 85 k-points) on 16 vCPUs (AMD EPYC), summing to 4.6 min.", "Gaussian-process model of a hybrid's correction to the bands, 5 runs: 1 to 4 s each on 4 vCPUs (Intel Xeon), summing to 12 s.", "HSE06+SOC single point with band energies, 4 runs (12 atoms, 3×3×3 k-mesh, light settings): from 2.0 min (bands at 12 k-points) to 3.5 min (bands at 18 k-points) on 16 vCPUs (AMD EPYC), summing to 10 min.", "BoltzTraP2, band interpolation and Boltzmann transport (12 atoms, 11 bands, 406 irreducible k-points): 27 s on 4 vCPUs (Intel Xeon).", "BoltzTraP2, band interpolation and search for valleys (12 atoms, 11 bands, 406 irreducible k-points): 20 s on 4 vCPUs (Intel Xeon).", "Together these used 4.0 vCPU-hours."]}}